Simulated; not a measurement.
{"formula": "YBi2IrO8", "space_group": "Cmmm", "property": "band gap", "method": {"name": "HSE06, without phonons or spin–orbit coupling", "program": "dft", "known_error": "In our one test on a magnet of a 4d or 5d metal HSE06's gap was about 2 eV wider than the measured one, and in 44 magnetic insulators of 3d metals it missed by 0.7 eV on average."}, "notes": ["Whether the gap is direct is judged in the zone of the magnetic cell, which is twice as large as the crystal's primitive cell and folds its bands.", "Spin–orbit coupling, which is left out, may narrow or close this gap.", "In our tests on 266 insulators with bismuth, it took 0.45 eV off the gap in the median, and up to 1.7.", "HSE06 with spin–orbit coupling isn't set up here for magnets.", "An atomic sphere holds only a third to three quarters of a 4d or 5d ion's spin.", "The remaining notes are on the crystal's structure and ground state.", "Without a U, r²SCAN can turn an insulating oxide or halide with moments into a metal.", "The magnetic orders were compared without spin–orbit coupling, which is strong on Ir, and can change which is lowest.", "r²SCAN can give a metal moments that are too large, or that the real one lacks, and can choose the wrong order."], "caution": "Some of these results are doubtful; see the notes after them.", "values": {"band_gap_eV": 0.31, "gap_type": "indirect", "least_direct_gap_eV": 0.64, "band_gap_with_spin_orbit_eV": null, "sizes_of_the_largest_moments_within_atomic_spheres_μB": {"Ir": 0.9, "O": 0.18}}, "structure": {"cell": {"a": 7.023, "b": 7.095, "c": 6.79}, "sites": [["Y", "2a", 0, 0, 0], ["Bi", "4l", 0, 0.5, 0.2549], ["Ir", "2d", 0, 0, 0.5], ["O", "4i", 0, 0.3151, 0], ["O", "4j", 0, 0.2676, 0.5], ["O", "8o", 0.1832, 0, 0.2772]], "relaxed_in": "r²SCAN", "starting_structure": "a calculated one from the Alexandria database"}, "ground_state": {"method": "r²SCAN", "program": "dft", "energy_above_hull_meV_per_atom": 100, "band_gap_eV": 0.0, "band_gap_with_spin_orbit_eV": 0.0, "magnetic_order": "antiferromagnetic"}, "notes_on_the_results": {"notes": ["HSE06 can hold up moments and open a false gap in a compound of a 4d or 5d metal that is really a metal, as many ruthenates and molybdates are.", "The remaining notes are on the crystal's structure and ground state.", "The crystal's relaxation began in space group P2/m with 12 atoms in the primitive cell, and ended within 0.03 Å of the higher symmetry of space group Cmmm.", "Spin–orbit coupling takes the ground state's density of states at the Fermi level from 0.21 to 0.26 per eV per atom."]}, "run_times": {"this_property": ["HSE06 single point with band energies, 4 runs (24 atoms, 48 k-points, spin-polarised): from 3.0 min (bands at 10 k-points) to 3.8 min (bands at 15 k-points) on 16 vCPUs (AMD EPYC), summing to 14 min.", "PBEsol+U single point, 5 runs (24 atoms, 8 k-points, spin-polarised): 10 to 13 s each on 4 vCPUs (AMD EPYC), summing to 58 s.", "PBEsol+U search for the lowest filling of the orbitals (24 atoms, 8 k-points, spin-polarised, light settings): 16 s on 4 vCPUs (AMD EPYC).", "HSE06 single point with band energies (24 atoms, 48 k-points, bands at 10 k-points, spin-polarised): 8.1 min on 32 vCPUs (AMD EPYC).", "Together these used 8.1 vCPU-hours."]}}